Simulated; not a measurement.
{"formula": "Li3B7O12", "space_group": "P-1", "property": "refractive index and optical absorption", "method": {"name": "r²SCAN by independent particles, moved to HSE06's gap, without excitons, local fields, phonons or spin–orbit coupling", "program": "dft", "known_error": "In our tests on 54 crystals with direct gaps over 1.2 eV, it missed the refractive index measured below the gap by 3% on average, while Abbe numbers were about a quarter too high, and absorption near the edge was often only half the measured."}, "notes": ["The onsets share the error of HSE06's gap. In our tests on 19 crystals other than halides to which it gave over 6 eV, HSE06 missed the measured gap, mostly an edge of absorption, by 0.65 eV on average, and was usually too narrow.", "The remaining notes are on the crystal's structure and ground state.", "The gap in r²SCAN is typically 20 to 30% too narrow, by our tests."], "values": {"refractive_index_at_long_wavelengths": 1.55, "electronic_permittivity": 2.42, "refractive_index_at_589_nm": 1.56, "refractive_index_at_589_nm_by_polarisation": {"at 36° from c": 1.54, "at 52° from b": 1.57, "at 35° from a": 1.59}, "birefringence_at_long_wavelengths": 0.049, "birefringence_at_589_nm": 0.05, "abbe_number": 89, "onset_of_direct_absorption_at_1_per_μm_eV": 8.16, "onset_above_band_gap_eV": 0.7, "onset_of_direct_absorption_at_10_per_μm_eV": 9.03, "direct_absorption_at_589_nm_per_μm": 0, "efficiency_of_an_ideal_solar_cell_0.5_μm_thick_by_direct_absorption_percent": 0.0}, "structure": {"cell": {"a": 6.492, "b": 7.845, "c": 8.52, "alpha": 91.9, "beta": 104.94, "gamma": 99.4}, "sites": [["Li", "2i", 0.0153, 0.3063, 0.1858], ["Li", "2i", 0.2181, 0.8006, 0.5301], ["Li", "2i", 0.4859, 0.9238, 0.1929], ["B", "2i", 0.0435, 0.7096, 0.1866], ["B", "2i", 0.0935, 0.0362, 0.7021], ["B", "2i", 0.2146, 0.137, 0.9944], ["B", "2i", 0.2494, 0.1322, 0.4632], ["B", "2i", 0.2665, 0.504, 0.7724], ["B", "2i", 0.3862, 0.5735, 0.2122], ["B", "2i", 0.4419, 0.275, 0.2762], ["O", "2i", 0.0358, 0.8293, 0.3176], ["O", "2i", 0.0509, 0.1364, 0.3542], ["O", "2i", 0.0594, 0.2385, 0.9742], ["O", "2i", 0.0643, 0.4676, 0.7921], ["O", "2i", 0.2253, 0.0284, 0.8687], ["O", "2i", 0.2614, 0.056, 0.6074], ["O", "2i", 0.2718, 0.7049, 0.1904], ["O", "2i", 0.3166, 0.4147, 0.2565], ["O", "2i", 0.3275, 0.6587, 0.7129], ["O", "2i", 0.3604, 0.1362, 0.1425], ["O", "2i", 0.4089, 0.3898, 0.8137], ["O", "2i", 0.4401, 0.1988, 0.4305]], "relaxed_in": "r²SCAN", "starting_structure": "a measured one from the Crystallography Open Database"}, "ground_state": {"method": "r²SCAN", "program": "dft", "energy_above_hull_meV_per_atom": 0, "magnetic_order": "none"}, "notes_on_the_results": {"notes": ["Every transition is moved up by 1.23 eV, which makes the least direct gap 7.50 eV, as in HSE06. The band gap in HSE06 is 7.46 eV, and without phonons nothing is absorbed between the two.", "The transition across r²SCAN's least direct gap, at Γ, is forbidden or nearly so: its Kane energy 2|p|²/m is under 0.01 eV. The first transition at that point whose mean Kane energy is 1 eV or more lies 1.62 eV higher.", "Direct absorption that is under 1 per μm, but can still matter in a thick piece, begins at the least direct gap of 7.50 eV.", "Some polarisation reaches 1 per μm at 7.95 eV, and at 8.49 eV all of them do, a spread of 0.54 eV.", "Up to 14 eV, the mean ε₂, smoothed, has a peak of 2.3 at 10.5 eV."]}, "run_times": {"this_property": ["HSE06 single point with band energies (44 atoms, 18 k-points, bands at 1 k-point): 85 s on 16 vCPUs (AMD EPYC).", "r²SCAN single point with independent-particle optics, 2 runs (44 atoms, 45 k-points): 13 s (1 k-point for the optics, 75 empty bands) and 4.8 min (109 empty bands) on 16 vCPUs (AMD EPYC).", "Together these used 1.7 vCPU-hours."]}}